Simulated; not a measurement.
{"formula": "Ba6RhAu2", "space_group": "P2_1/c", "property": "Bader charges", "method": {"name": "r²SCAN, with Bader's analysis of the density", "program": "our DFT code", "known_error": "In our tests on over 100 crystals, our DFT code's and VASP's mean charges of an element differed by 0.01 e in the median, and by about 0.3 e at most, in perchlorates, where our DFT code's match a calculation with all the electrons."}, "notes": ["Sites are numbered by element in the order of the structure's list, and are given only where an element's atoms differ by 0.05 e or more.", "A Bader charge is not an oxidation state: in a salt it's usually smaller, and in an alloy it also counts how the atoms share the space.", "Our own script averages the atoms' charges, and gives any maximum of the density on a bond between two like atoms of a non-metal or metalloid to those atoms.", "Electrons between the atoms, as in an electride, count as an atom's unless the density has a maximum there.", "The values leave out spin–orbit coupling."], "values": {"mean_charges_e": {"Ba": 0.86, "Rh": -1.86, "Au": -1.64}, "charges_of_unlike_sites_e": {"Ba1": 0.78, "Ba2": 0.88, "Ba3": 0.92}, "mean_basin_volumes_Å3": {"Ba": 41.8, "Rh": 39.9, "Au": 50.5}}, "structure": {"cell": {"a": 7.92, "b": 8.425, "c": 13.425, "beta": 119.09}, "sites": [["Ba", "4e", 0.068, 0.0659, 0.2332], ["Ba", "4e", 0.2542, 0.6963, 0.0862], ["Ba", "4e", 0.3666, 0.1799, 0.0589], ["Rh", "2a", 0, 0, 0], ["Au", "4e", 0.33, 0.1048, 0.7811]], "relaxed_in": "r²SCAN", "starting_structure": "a calculated one from the Open Quantum Materials Database"}, "ground_state": {"method": "r²SCAN", "program": "our DFT code", "energy_above_hull_meV_per_atom": 0, "magnetic_order": "none"}, "run_times": {"this_property": ["Our DFT code, r²SCAN single point with Bader charges (18 atoms, 120 k-points): 63 s on 16 vCPUs (AMD EPYC)."]}}